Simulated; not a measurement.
{"formula": "C7H6CuMo2N4O7", "space_group": "P-1", "property": "refractive index and optical absorption", "method": {"name": "r²SCAN+rVV10 by independent particles, moved to HSE06's gap, without excitons, local fields, phonons or spin–orbit coupling", "program": "dft", "known_error": "We have no test on magnets, and in our tests on 54 other crystals with direct gaps over 1.2 eV, it missed the refractive index measured below the gap by 3% on average."}, "notes": ["In a magnet one shift for all transitions is crude, and those within an ion's own shell, which colour many such crystals, are missing. Local fields would lower the index and the absorption most for light polarised perpendicular to its layers. In our tests on four layered semiconductors, that index less the one within the layers was 0.2 to 0.6 too high, so a large birefringence may be half the real one, and a small one many times too small or of the wrong sign.", "The onsets share the error of HSE06's gap. In our tests on nine magnetic oxides of copper, HSE06's gap was always wider than the measured one, by 1.4 eV on average.", "Coordinates of k are in the reciprocal axes of the conventional cell.", "The remaining notes are on the crystal's structure and ground state.", "r²SCAN binds monovalent Cu in oxides too weakly against divalent Cu and the metal, by about 0.1 eV for each Cu atom in our test against measurement. So it makes Cu₂O unstable against CuO and Cu, though the real one is stable.", "Without a U, the gap in r²SCAN+rVV10 of a compound with moments on an open d shell can be several times too narrow.", "r²SCAN+rVV10 can choose the wrong magnetic order, or give one to a crystal that really has none."], "structure": {"cell": {"a": 5.088, "b": 9.415, "c": 12.194, "alpha": 110.54, "beta": 94.09, "gamma": 90.74}, "sites": [["Cu", "2i", 0.2483, 0.0719, 0.1193], ["Mo", "2i", 0.1728, 0.0662, 0.7229], ["Mo", "2i", 0.3713, 0.1177, 0.4395], ["C", "2i", 0.0361, 0.6557, 0.7192], ["C", "2i", 0.0667, 0.5007, 0.6646], ["C", "2i", 0.1963, 0.7355, 0.0229], ["C", "2i", 0.2744, 0.5477, 0.2335], ["C", "2i", 0.306, 0.3926, 0.182], ["C", "2i", 0.3114, 0.6096, 0.9486], ["C", "2i", 0.4958, 0.3281, 0.0991], ["O", "2i", 0.0436, 0.1605, 0.4126], ["O", "2i", 0.0543, -0.0029, 0.8297], ["O", "2i", 0.1227, 0.8777, 0.3373], ["O", "2i", 0.3148, 0.2409, 0.8062], ["O", "2i", 0.3398, 0.0447, 0.5685], ["O", "2i", 0.4883, 0.9265, 0.7078], ["O", "2i", 0.485, 0.7069, 0.4841], ["N", "2i", 0.0913, 0.5949, 0.3092], ["N", "2i", 0.1516, 0.2926, 0.2077], ["N", "2i", 0.3136, 0.8637, 0.0194], ["N", "2i", 0.4991, 0.175, 0.055], ["H", "2i", 0.0354, 0.7421, 0.077], ["H", "2i", 0.0832, 0.716, 0.3442], ["H", "2i", 0.1642, 0.738, 0.7037], ["H", "2i", 0.2137, 0.4527, 0.603], ["H", "2i", 0.2662, 0.4907, 0.9303], ["H", "2i", 0.3942, 0.6338, 0.2174]], "relaxed_in": "r²SCAN+rVV10", "starting_structure": "a measured one from the Crystallography Open Database"}, "values": {"refractive_index_at_long_wavelengths": 2.08, "electronic_permittivity": 4.35, "refractive_index_at_589_nm": 2.18, "refractive_index_at_589_nm_by_polarisation": {"at 41° from c": 1.93, "at 15° from b": 2.18, "at 39° from a": 2.39}, "birefringence_at_long_wavelengths": 0.375, "birefringence_at_589_nm": 0.461, "abbe_number": 15, "onset_of_direct_absorption_at_1_per_μm_eV": 3.2, "onset_above_band_gap_eV": 0.22, "onset_of_direct_absorption_at_10_per_μm_eV": 3.22, "direct_absorption_at_589_nm_per_μm": 0, "efficiency_of_an_ideal_solar_cell_0.5_μm_thick_by_direct_absorption_percent": 2.0}, "ground_state": {"method": "r²SCAN+rVV10", "program": "dft", "energy_above_hull_meV_per_atom": 199, "magnetic_order": "antiferromagnetic"}, "notes_on_the_results": {"notes": ["Every transition is moved up by 1.37 eV, which makes the least direct gap 3.20 eV, as in HSE06. The band gap in HSE06 is 2.98 eV, and without phonons nothing is absorbed between the two.", "The transition across r²SCAN+rVV10's least direct gap, at the zone-boundary point k = (0.5, −0.5, 0), is forbidden or nearly so: its Kane energy 2|p|²/m is under 0.01 eV. The first transition at that point whose mean Kane energy is 1 eV or more lies 2.86 eV higher. But absorption is strong just above that gap, so the transition across the least direct gap doesn't describe the edge.", "Some polarisation reaches 1 per μm at 3.20 eV, and at 3.59 eV all of them do, a spread of 0.39 eV. The first polarisation lies at 43° from a and the last at 26° from b, 87° apart. In between, the strongest absorption falls back to 0.44 per μm, at 3.48 eV.", "Up to 10 eV, the mean ε₂, smoothed by 0.1 eV, has peaks of 3.4 at 3.9 eV, 4.2 at 5.3 eV, 5.4 at 6.3 eV and 3.0 at 9.1 eV.", "Sunlight (AM1.5G) offers 2.0 mA/cm² above the band gap of 2.98 eV, of which a film 500 nm thick on a mirror, with no reflection at its front, absorbs 0.8 by direct transitions. With only the radiative loss of a perfect absorber with that gap, a film's efficiency would be 2.0%.", "The remaining notes are on the crystal's structure and ground state.", "Its volume ends 7% smaller than in the measured structure from which it began. The calculation leaves out thermal and zero-point expansion."]}, "run_times": {"this_property": ["HSE06 single point with band energies (54 atoms, 16 k-points, bands at 5 k-points, spin-polarised): 95 s on 32 vCPUs (AMD EPYC).", "r²SCAN+rVV10 single point with independent-particle optics (54 atoms, 84 k-points, 42-point k-mesh for the optics, 295 bands, k·p interpolation between the k-points, spin-polarised): 4.6 min on 16 vCPUs (AMD EPYC).", "r²SCAN+rVV10 single point with independent-particle optics (54 atoms, 84 k-points, 1 k-point for the optics, 91 empty bands, spin-polarised): 5.4 min on 16 vCPUs (AMD EPYC).", "Together these used 3.5 vCPU-hours."]}}